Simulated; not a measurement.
{"molecule": "Zr(NEtMe)2", "what": "The cross section and rate for the ionisation of bis(ethylmethylamido)zirconium by electrons, with its polarisability, in the gas", "formula": "C6H16N2Zr", "ligands": {"NEtMe": "ethylmethylamido"}, "about": "Each species is calculated as one molecule in vacuum, in its lowest form found. Molecules are chosen to fill series, and some have never been made.", "series": ["The ions of M(NEtMe)2, in the gas", "The ions of ZrX2, in the gas", "The ions of Zr(NEtMe)ₙ, in the gas"], "method": {"structure": "The lowest form found of the neutral, a singlet, from starts that the learned potential OrbMol-v2 proposed. It was relaxed in ωB97X-D3(BJ), in PySCF.", "cross_section": "The binary-encounter-Bethe (BEB) model of Kim and Rudd (Phys. Rev. A 50, 3954), a formula with no fitted constant, on the binding and kinetic energies of Hartree–Fock orbitals from PySCF 2.15.1. Those are in def2-TZVP. The level with the largest share (96%) of the orbital that ωB97X-D3(BJ)'s ion lacks is moved to ωB97M-V's vertical ionisation energy, as is any that lies above that, and the others keep Hartree–Fock's energies, which are often too deep. The rates depend strongly on those levels, so they're rougher than the peak. It's the total over all the ions that a collision gives, but leaves out excitation followed by autoionisation. Orbitals of like energies are listed together. Atoms beyond Ne have that basis uncontracted, and SBKJC core potentials, after Huo and Kim (Chem. Phys. Lett. 319, 576). Ionisation from those cores is left out.", "on_G₀W₀'s_levels": "The same sum, on ωB97X-D3(BJ)'s orbitals in that basis, with their binding energies from PySCF's G₀W₀ (density-fitted, by analytic continuation), and with no level moved. Each estimates a band of the photoelectron spectrum, without spin–orbit coupling, though beyond about 20 eV a real band often breaks up into satellites. Levels that DFT puts deeper than 40 eV only keep DFT's energies, and are marked so. A level's make-up is Löwdin's, in the free atoms' orbitals. Each spin has levels of its own, which only roughly stand for the ion's multiplets.", "dipole_and_polarisability": "ωB97M-V without its VV10 term, in PySCF, with all electrons in x2c-TZVPPall and diffuse functions. The polarisability is the electronic part alone, from the dipole in small static fields."}, "checks_against_measurements": ["On 1 measured peak cross section of a transition metal's compound, BEB on Hartree–Fock's levels is off by 0.30 Å² (2.0%), but that is too few to judge. BEB on G₀W₀'s levels is off by 9.7%.", "The rates, and the cross sections away from the peak, aren't checked.", "On 23 measured first photoelectron bands of transition metals' compounds (mostly closed shells), G₀W₀ is off by a mean of 0.25 eV (2.6%) and at most 0.7 eV, which passes the limit of 5% that was set beforehand. Their deeper levels aren't checked.", "On 16 measured polarisabilities (of hydrides, halides, three metallocenes and OsO4), ωB97M-V is off by a mean of 0.31 Å³ (3.6%), which passes the limit of 6% that was set beforehand, as do its trends. It had no case like this one, so this counts as unchecked."], "doubts": ["Some of these results are doubtful; see the notes after them."], "vertical_ionisation_energy_eV": {"ωB97M-V": 5.54, "PBE0-D3(BJ)": 5.46, "r²SCAN-D4": 5.45, "B2GP-PLYP-D3(BJ)": 5.49}, "Hartree–Fock_orbitals_[binding_eV,kinetic_eV,electrons]": [[6.0, 19.4, 1, "moved to the ionisation energy"], [6.7, 26.0, 1], [9.0, 39.0, 1], [9.2, 40.6, 1], [9.5, 38.9, 2], [11.8, 42.1, 2], [12.2, 42.7, 2], [13.4, 30.2, 4], [13.5, 37.3, 2], [14.1, 30.8, 4], [14.8, 28.3, 2], [15.1, 31.7, 2], [15.6, 26.3, 2], [15.9, 30.7, 2], [16.4, 30.0, 2], [16.9, 30.2, 4], [17.4, 25.7, 4], [21.5, 37.6, 4], [24.3, 37.7, 4], [27.4, 37.1, 4], [31.8, 46.3, 4], [39.7, 41.7, 2], [40.8, 40.0, 4], [67.7, 27.6, 2], [305.9, 436.0, 12], [422.3, 601.9, 4]], "BEB_cross_section_Å²": {"8 eV": 1.16, "10 eV": 2.31, "12 eV": 3.61, "15 eV": 5.98, "20 eV": 11.2, "30 eV": 18.8, "50 eV": 25.0, "70 eV": 26.2, "100 eV": 25.3, "200 eV": 19.9, "500 eV": 11.6, "1000 eV": 7.03}, "its_peak": {"eV": 72, "Å²": 26.2}, "BEB_rate_coefficient_for_Maxwellian_electrons_m³_per_s": {"kT = 2 eV": {"value": 2.9e-15, "with_the_methods'_highest_and_lowest_ionisation_energies": [2.9e-15, 3.1e-15]}, "kT = 3 eV": {"value": 1.2e-14, "with_the_methods'_highest_and_lowest_ionisation_energies": [1.2e-14, 1.3e-14]}, "kT = 5 eV": {"value": 5.1e-14, "with_the_methods'_highest_and_lowest_ionisation_energies": [5.1e-14, 5.2e-14]}, "kT = 10 eV": {"value": 2.1e-13, "with_the_methods'_highest_and_lowest_ionisation_energies": [2.1e-13, 2.1e-13]}}, "on_G₀W₀'s_levels": {"G₀W₀_levels_[binding_eV,kinetic_eV,electrons,make-up]": [[5.5, 22.4, 2, "51% Zr 4d, 42% Zr 5s"], [8.1, 40.8, 2, "70% N 2p"], [8.6, 39.8, 2, "58% N 2p"], [10.7, 43.8, 2, "43% N 2p, 24% C 2p"], [11.0, 44.4, 2, "43% N 2p, 20% C 2p"], [12.6, 30.6, 4, "51% C 2p, 42% H 1s"], [12.6, 38.0, 2, "62% C 2p, 20% H 1s"], [13.2, 31.6, 4, "56% C 2p, 34% H 1s"], [14.0, 30.5, 4, "58% C 2p, 31% H 1s"], [14.6, 26.9, 2, "60% C 2p, 33% H 1s"], [14.7, 31.5, 2, "56% C 2p, 20% H 1s"], [15.1, 30.1, 2, "56% C 2p, 23% H 1s"], [15.6, 31.3, 4, "52% C 2p, 22% N 2p"], [15.9, 26.0, 4, "56% C 2p, 25% H 1s"], [19.2, 38.4, 4, "31% H 1s, 28% C 2p"], [21.5, 38.7, 4, "38% C 2s, 32% H 1s"], [23.9, 38.2, 4, "52% C 2s, 26% H 1s"], [27.0, 46.9, 4, "37% N 2s, 30% C 2s"], [35.6, 40.5, 6, "96% Zr 4p"], [59.7, 27.8, 2, "97% Zr 4s", "DFT's"], [279.9, 435.5, 12, "99% C 1s", "DFT's"], [391.4, 601.4, 4, "100% N 1s", "DFT's"]], "BEB_cross_section_Å²": {"8 eV": 1.68, "10 eV": 3.34, "12 eV": 5.04, "15 eV": 8.23, "20 eV": 14.6, "30 eV": 23.1, "50 eV": 29.5, "70 eV": 30.4, "100 eV": 29.1, "200 eV": 22.6, "500 eV": 13.0, "1000 eV": 7.86}, "its_peak": {"eV": 68, "Å²": 30.4}, "BEB_rate_coefficient_for_Maxwellian_electrons_m³_per_s": {"kT = 2 eV": 4.3e-15, "kT = 3 eV": 1.7e-14, "kT = 5 eV": 6.8e-14, "kT = 10 eV": 2.6e-13}, "agreement": "Its first level, at 5.47 eV, is 1% below ωB97M-V's vertical ionisation energy. Its peak is 16% above that on Hartree–Fock's levels, and its rate at kT = 3 eV is 40% above theirs."}, "in_ωB97M-V": {"dipole_moment_D": 0.43, "mean_polarisability_Å³": 26.6}, "atoms_in_ωB97X-D3(BJ)_Å": "Zr 0.000 0.000 0.000; C 0.967 3.388 0.472; C 1.990 2.563 -0.294; N 1.553 1.194 -0.456; C 2.500 0.359 -1.176; H 0.000 3.400 -0.058; H 0.802 2.968 1.477; H 1.306 4.429 0.587; H 2.171 3.021 -1.288; H 2.962 2.588 0.238; H 3.474 0.280 -0.657; H 2.682 0.718 -2.207; H 2.114 -0.681 -1.272; C -3.755 -0.746 0.326; C -2.426 -0.741 1.082; N -1.670 0.502 0.998; C -2.279 1.633 1.658; H -4.240 -1.734 0.395; H -3.597 -0.506 -0.737; H -4.453 -0.003 0.743; H -2.587 -1.027 2.140; H -1.795 -1.567 0.664; H -2.498 1.410 2.720; H -1.597 2.494 1.628; H -3.226 1.944 1.179", "notes_on_the_results": {"doubts": ["The methods disagree on the spin of Zr(NEtMe)2: the triplet is lower in r²SCAN-D4, by up to 0.03 eV. The relaxed Zr(NEtMe)2 is taken as the singlet in every method.", "In ωB97M-V, Zr(NEtMe)2 is a mixture of spins (⟨S²⟩ is 0.55, against 0.00 for a pure singlet), and no energy is corrected for that."]}, "run_times": ["ωB97X-D3(BJ) relaxations of a neutral species, with its vibrations, and its single points in four functionals and with spin–orbit coupling, and its ions at that structure, its Hartree–Fock orbitals and its dipole in small fields, in PySCF (25 atoms): 2,216 s on 16 vCPUs (AMD EPYC).", "ωB97X-D3(BJ) single points of a neutral and its cation, with the neutral's Hartree–Fock orbitals and G0W0 levels, in PySCF (25 atoms): 636 s on 16 vCPUs (AMD EPYC)."]}